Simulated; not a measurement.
{"formula": "BaLaAu10", "space_group": "Pmmm", "property": "electric field gradients and quadrupole couplings", "method": {"name": "r²SCAN", "program": "dft", "known_error": "These runs use's own PAW data, which differ from the ground state's."}, "notes": ["The gradients are for atoms at rest. Vzz is the tensor's principal value of largest size. A coupling is the size of eQVzz/h, for the isotope's tabulated quadrupole moment Q (Stone, IAEA, INDC(NDS)-0833, 2021). A site's number counts its element's sites in the structure's order.", "Spin–orbit coupling is left out, which can move the gradients at and beside Au. In our tests it moved some heavy elements' by next to nothing, and Bi's in Bi₂Se₃ by over half."], "caution": "Some of these results are doubtful; see the notes after them.", "structure": {"cell": {"a": 4.611, "b": 5.716, "c": 9.864}, "sites": [["Ba", "1a", 0, 0, 0], ["La", "1g", 0, 0.5, 0.5], ["Au", "1d", 0.5, 0, 0.5], ["Au", "1f", 0.5, 0.5, 0], ["Au", "2q", 0, 0, 0.3391], ["Au", "2r", 0, 0.5, 0.1746], ["Au", "4v", 0.5, 0.2543, 0.2569]], "relaxed_in": "r²SCAN", "starting_structure": "a calculated one from the Alexandria database"}, "values": {"sites": {"Ba": {"Vzz_1e21_V_per_m2": 11.3, "asymmetry": 0.05, "isotope": "137Ba", "quadrupole_coupling_size_MHz": 64.7, "highest_NQR_line_MHz": 32.4}, "La": {"Vzz_1e21_V_per_m2": 13.1, "asymmetry": 0.16, "isotope": "139La", "quadrupole_coupling_size_MHz": 65.3, "highest_NQR_line_MHz": 13.9}, "Au1": {"Vzz_1e21_V_per_m2": 21.4, "asymmetry": 0.53, "Vzz_axis": "along b", "isotope": "197Au", "quadrupole_coupling_size_MHz": 284, "highest_NQR_line_MHz": 148}, "Au2": {"Vzz_1e21_V_per_m2": 24.3, "asymmetry": 0.57, "Vzz_axis": "along b", "isotope": "197Au", "quadrupole_coupling_size_MHz": 322, "highest_NQR_line_MHz": 169}, "Au3": {"Vzz_1e21_V_per_m2": -20.9, "asymmetry": 0.01, "Vzz_axis": "along a", "isotope": "197Au", "quadrupole_coupling_size_MHz": 277, "highest_NQR_line_MHz": 138}, "Au4": {"Vzz_1e21_V_per_m2": -21.9, "asymmetry": 0.25, "Vzz_axis": "along a", "isotope": "197Au", "quadrupole_coupling_size_MHz": 289, "highest_NQR_line_MHz": 146}, "Au5": {"Vzz_1e21_V_per_m2": 24.2, "asymmetry": 0.46, "Vzz_axis": "at 60° to its shortest bond (to Au)", "isotope": "197Au", "quadrupole_coupling_size_MHz": 321, "highest_NQR_line_MHz": 166}}}, "ground_state": {"method": "r²SCAN", "program": "dft", "energy_above_hull_meV_per_atom": 37, "magnetic_order": "none"}, "notes_on_the_results": {"notes": ["By Löwdin's projections in the DFT code, Au2's d orbitals hold 9.74 electrons, and dxy + dx²−y² − (dxz + dyz)/2 − dz² is −0.02, with z along the axis of Vzz; Au4's d orbitals hold 9.71 electrons, and dxy + dx²−y² − (dxz + dyz)/2 − dz² is +0.02, with z along the axis of Vzz; Au5's d orbitals hold 9.72 electrons, and dxy + dx²−y² − (dxz + dyz)/2 − dz² is −0.02, with z along the axis of Vzz. These counts move charge from anions to cations, so they compare only between sites with like neighbours, and to about 0.03 electron. A positive imbalance makes Vzz more positive, but uneven p orbitals, which aren't counted, often outweigh it.", "The gradient at Au1, Au2, Au3, Au4 and Au5 is less sure than the known error says. Those of linear gold(I) were 11 to 38% too small, and those of square-planar gold(III) up to 1.9 mm/s off, most of all where the measured one is near zero.", "At Ba and La, a coarser mesh of k-points may change the gradient by up to a quarter, or by 0.04 × 10²¹ V/m² where it is small."]}, "run_times": {"this_property": ["r²SCAN single point with electric field gradients (12 atoms, 770 k-points): 1.9 min on 4 vCPUs (Intel Xeon).", "r²SCAN single point with electric field gradients on a coarser k-mesh as a check (12 atoms, 336 k-points): 59 s on 4 vCPUs (Intel Xeon).", "r²SCAN single point (12 atoms, 336 k-points): 61 s on 4 vCPUs (AMD EPYC).", "Together these used 16 vCPU-minutes."]}}